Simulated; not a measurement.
{"formula": "Sr3TiVO7", "space_group": "I4mm", "property": "effective masses", "method": {"name": "r²SCAN+U without spin–orbit coupling or phonons, as the bare bands' conductivity masses, averaged over each edge's carriers at 300 K", "program": "The DFT code and BoltzTraP2 26.3.1", "known_error": "We have no test on magnets, whose masses depend strongly on the functional and the U."}, "notes": ["A carrier's mass is the harmonic mean over directions.", "The distance to the next band is the least at one k-point, among the states within 0.1 eV of the edge.", "The moments are held in their order, which a real crystal may have lost at 300 K. Another order, even of nearly the same energy, can halve or double a heavy mass.", "Values are capped at 50 mₑ. A heavier mass is only rough, and the interpolation's noise can make it far too light.", "These masses can depend strongly on the U, and with the same U two codes differed by a quarter in one of our tests. Real carriers in such a crystal may hop as small polarons, which are left out.", "The remaining notes are on the crystal's structure and ground state.", "r²SCAN+U can choose the wrong magnetic order, or give one to a crystal that really has none.", "A U can give moments to a compound with one d electron that really has none, as it does the metal SrVO₃, and VO₂, whose ions really pair."], "caution": "Some of these results are doubtful; see the notes after them.", "values": {"electron_mass_mₑ": 1.8, "electron_masses_by_direction_mₑ": {"in the ab plane": 1.6, "along c": 2.6}, "electron_density_of_states_mass_mₑ": 4.3, "effective_density_of_conduction_states_at_300_K_per_cm3": 2.3e+20, "distance_to_the_next_conduction_band_of_its_spin_eV": 0.0, "hole_mass_mₑ": 2.6, "hole_masses_by_direction_mₑ": {"in the ab plane": 1.8, "along c": "over 50"}, "hole_density_of_states_mass_mₑ": 3.8, "effective_density_of_valence_states_at_300_K_per_cm3": 1.9e+20, "distance_to_the_next_valence_band_of_its_spin_eV": 1.73}, "structure": {"cell": {"a": 3.911, "c": 20.034}, "sites": [["Sr", "2a", 0, 0, 0], ["Sr", "2a", 0, 0, 0.1766], ["Sr", "2a", 0, 0, 0.365], ["Ti", "2a", 0, 0, 0.7778], ["V", "2a", 0, 0, 0.5828], ["O", "2a", 0, 0, 0.4893], ["O", "2a", 0, 0, 0.6779], ["O", "2a", 0, 0, 0.8747], ["O", "4b", 0, 0.5, 0.0844], ["O", "4b", 0, 0.5, 0.276]], "relaxed_in": "r²SCAN+U (U = 1.4 eV on Ti and 1 eV on V)", "starting_structure": "a calculated one, made by putting other elements into a structure from the Materials Project or the Crystallography Open Database and relaxing it with the learned potential PET-OMat"}, "ground_state": {"method": "r²SCAN+U", "program": "dft", "energy_above_hull_meV_per_atom": 4, "magnetic_order": "antiferromagnetic", "kind_of_order_is_decided_in_this_method": false}, "notes_on_the_results": {"notes": ["Holes: 1.75 mₑ in the ab plane and over 100000 along c, with a harmonic mean of 2.63. Their density-of-states mass, with all bands and valleys, is 3.84 mₑ. At the edge's own wavevector, the next band of its spin lies 1.82 eV lower. Among the states within 0.1 eV of the edge, that vertical distance falls to about 1.73 eV.", "The gap of these bands, 0.70 eV, is well under HSE06's, 2.02, but HSE06 can overstate the gaps of such compounds, so either may be the nearer.", "The magnetic cell is twice as large as the crystal's primitive cell. That folds the bands, so the next band can be the same one, brought from another wavevector.", "The remaining notes are on the crystal's structure and ground state.", "The magnetic order is undecided, since a last start reached a state below the one that is given, and no other orders were tried there.", "Relaxed from bonds that are long and short in turn from ion to ion, which the starting structure's symmetry forbids, the crystal reaches a state with parallel spins that lies 23 meV per V below the state that is given, with a gap of about 0.6 eV. That shifts atoms by up to 0.06 Å, and the gain includes any tilts or other moves that come with it. So it would distort, and the values are the undistorted crystal's."]}, "run_times": {"this_property": ["r²SCAN+U single point with band energies, 7 runs (24 atoms, 128 k-points, spin-polarised): from 37 s (bands at 2 k-points) to 3.2 min (bands at 320 k-points) on 16 vCPUs (AMD EPYC), summing to 14 min.", "BoltzTraP2, band interpolation and Boltzmann transport (24 atoms, 8 bands, 595 irreducible k-points): 16 s on 4 vCPUs (Intel Xeon).", "Together these used 3.7 vCPU-hours."]}}